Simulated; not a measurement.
{"formula": "RbLi2Sb", "space_group": "Pmmn", "property": "Mössbauer parameters", "of": {"nucleus": "121Sb"}, "method": {"name": "r²SCAN+rVV10", "program": "dft", "known_error": "In our tests its isomer shifts missed 16 measured ones by 0.5 mm/s on average, and its quadrupole couplings missed 83 measured ones of various elements, three of them Sb's, by 10% in the median."}, "notes": ["The parameters are for atoms at rest. Velocities are for the γ ray of 37.13 keV. The coupling is eQVzz, for the ground level's tabulated quadrupole moment Q of −543 mb (Stone, IAEA, INDC(NDS)-0833, 2021).", "The isomer shift is against InSb, from the density at the nucleus by a straight line that is fitted to the measured shifts of 16 sites. In our tests that line put InSb itself at +0.47 mm/s, and not at zero. How well it ranks similar crystals hasn't been tested.", "Spin–orbit coupling is left out, which can move the gradients at and beside Sb. In our tests it moved some heavy elements' by next to nothing, and Bi's in Bi₂Se₃ by over half.", "The remaining notes are on the crystal's structure and ground state.", "The gap in r²SCAN+rVV10 is typically 20 to 30% too narrow, by our tests."], "structure": {"origin_choice": 2, "cell": {"a": 4.773, "b": 7.313, "c": 6.666}, "sites": [["Rb", "2a", 0.25, 0.25, 0.1074], ["Li", "4e", 0.25, 0.0587, 0.5922], ["Sb", "2b", 0.25, 0.75, 0.3447]], "relaxed_in": "r²SCAN+rVV10", "starting_structure": "a calculated one, made by putting other elements into a structure from the Materials Project or the Crystallography Open Database and relaxing it with the learned potential PET-OMat"}, "values": {"sites": {"Sb": {"isomer_shift_mm_per_s": 1.7, "quadrupole_coupling_mm_per_s": -3.19, "Vzz_1e21_V_per_m2": 7.28, "asymmetry": 0.47, "Vzz_axis": "along c"}}}, "ground_state": {"method": "r²SCAN+rVV10", "program": "dft", "energy_above_hull_meV_per_atom": 0, "magnetic_order": "none"}, "notes_on_the_results": {"notes": ["By Löwdin's projections, Sb's valence shell holds 1.68 s and 4.89 p electrons, of which the p orbital along the axis of Vzz holds 1.62 electrons, and the two across it 1.63 each on average. These counts move charge from anions to cations, so they compare only between sites with like neighbours, and to about 0.03 electron. In our tests an imbalance of under 0.2 electron followed the gradient poorly. In a few test crystals an s electron was worth about −19 mm/s of shift, and a p electron +1."]}, "run_times": {"this_property": ["r²SCAN+rVV10 single point with electric field gradients (8 atoms, 180 k-points): 25 s on 4 vCPUs (Intel Xeon).", "r²SCAN+rVV10 single point (8 atoms, 180 k-points): 25 s on 4 vCPUs (Intel Xeon).", "Together these used 3.3 vCPU-minutes."]}}